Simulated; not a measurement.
{"formula": "Cs3PdH5", "space_group": "P4/mbm", "property": "electronic permittivity and Born charges", "method": {"name": "HSE06 perturbation theory, with the ions held, on the structure from r²SCAN", "program": "dft", "known_error": "In our tests of HSE06 on 19 crystals without moments, the electronic permittivity was typically 2% from the measured one, and at worst 35% too low."}, "notes": ["The indices and the reflectance, at normal incidence, hold well below the gap and above the vibrations, and the polarisability is by Clausius and Mossotti's relation. A single permittivity is a mean over directions, and the single index and the reflectance follow from the mean electronic permittivity. The principal indices are listed lowest first, and the birefringence is their spread.", "Tensors have x along a and y in the plane of a and b, and a Born tensor is that of the atom at its site's listed position, with a row for each direction of the field. An element's sites are numbered in the structure's order.", "The structure's stability wasn't tested in HSE06.", "The remaining notes are on the crystal's structure and ground state.", "The gap in r²SCAN is typically 20 to 30% too narrow, by our tests."], "values": {"electronic_permittivity": 3.13, "refractive_index": 1.77, "principal_refractive_indices": [1.751, 1.751, 1.802], "birefringence": 0.051, "reflectance_below_the_gap": 0.077, "electronic_polarisability_Å3_per_formula_unit": 20.7, "electronic_permittivity_tensor": [[3.07, 0, 0], [0, 3.07, 0], [0, 0, 3.25]], "born_charges_e": [{"site": "Cs1", "mean": 1.24, "tensor": [[1.28, -0.04, 0], [0.04, 1.28, 0], [0, 0, 1.15]]}, {"site": "Cs2", "mean": 1.19, "tensor": [[1.14, 0.07, 0], [0.07, 1.14, 0], [0, 0, 1.28]]}, {"site": "Pd", "mean": -0.44, "tensor": [[-0.64, -0.63, 0], [-0.63, -0.64, 0], [0, 0, -0.04]]}, {"site": "H1", "mean": -1.11, "tensor": [[-1.1, 0.06, 0], [-0.06, -1.1, 0], [0, 0, -1.12]]}, {"site": "H2", "mean": -0.52, "tensor": [[-0.46, -0.12, 0.41], [-0.12, -0.46, 0.41], [0.45, 0.45, -0.64]]}]}, "structure": {"cell": {"a": 8.14, "c": 6.316}, "sites": [["Cs", "2a", 0, 0, 0], ["Cs", "4h", 0.1838, 0.6838, 0.5], ["Pd", "2d", 0, 0.5, 0], ["H", "2b", 0, 0, 0.5], ["H", "8k", 0.3974, 0.8974, 0.1823]], "relaxed_in": "r²SCAN", "starting_structure": "a calculated one from the Materials Project"}, "ground_state": {"method": "r²SCAN", "program": "dft", "energy_above_hull_meV_per_atom": 0, "magnetic_order": "none"}, "run_times": {"this_property": ["HSE06 single point (18 atoms, 3×3×3 k-mesh): 15 s on 16 vCPUs (AMD EPYC).", "HSE06 DFPT permittivity and Born charges with their ground state (18 atoms, 3×3×3 k-mesh, further k-points of its own for the field's response): 60 s on 32 vCPUs (AMD EPYC).", "Together these used 36 vCPU-minutes."]}}